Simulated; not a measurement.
{"formula": "Zr4TaN4", "space_group": "I4/m", "property": "pair of antisites", "of": {"defect": "Ta and Zr on each other's sites", "charge": 0}, "method": {"name": "r²SCAN supercell, relaxed in a fixed cell", "program": "dft", "known_error": "It wasn't checked against measurement; in our tests larger cells changed it by up to 0.52 eV, and may change it by more where the two atoms aren't neighbours or leave their sites."}, "notes": ["Two nearby atoms of unlike elements, from among Ta and Zr, were exchanged in a supercell of 72 atoms that repeats every 10.0 Å, and all atoms were relaxed in the fixed cell.", "The values leave out spin–orbit coupling."], "structure": {"cell": {"a": 7.086, "c": 4.638}, "sites": [["Zr", "8h", 0.1985, 0.4003, 0], ["Ta", "2a", 0, 0, 0], ["N", "8h", 0.0976, 0.7045, 0]], "relaxed_in": "r²SCAN", "starting_structure": "a calculated one from the Alexandria database"}, "values": {"energy_to_exchange_two_nearby_atoms_eV": 0.73}, "ground_state": {"method": "r²SCAN", "program": "dft", "energy_above_hull_meV_per_atom": 73, "magnetic_order": "none"}, "notes_on_the_results": {"notes": ["The cheapest pair is Ta–Zr (3.17 Å), whose exchange takes 0.73 eV.", "The mean distance to the atoms that were nearest to each site goes from 2.20 to 2.25 Å with Zr on Ta's site (4 N) and from 2.28 to 2.23 Å with Ta on Zr's site (5 N).", "A learned potential (PET-OMat) gave DFT its first guesses, and found no other low minimum by pushing the atoms around this pair, leaving aside any in which it goes back. Also relaxed: Ta–Zr (3.23 Å), at the same energy."]}, "run_times": {"this_property": ["The learned potential PET-OMat, relaxations of a supercell with an antisite pair (72 atoms, 2 defect positions): 21 s on 16 vCPUs (AMD EPYC).", "r²SCAN relaxation in a fixed cell, 3 runs (72 atoms, 16 k-points, 4 steps): 32 s to 1.9 min each on 16 vCPUs, summing to 3.1 min.", "r²SCAN single point, 7 runs: from 24 s (9 atoms, 1,152 k-points) to 4.1 min (72 atoms, 144 k-points) on 16 vCPUs, summing to 11 min.", "r²SCAN single point (9 atoms, 128 k-points): 28 s on 4 vCPUs (Intel Xeon).", "Together these used 3.9 vCPU-hours.", "Its runs, timed or not, include those on the perfect crystal."]}}